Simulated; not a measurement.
{"formula": "LuAgP2S6", "space_group": "P-31c", "property": "spin–orbit splittings at the band edges", "method": {"name": "r²SCAN with spin–orbit coupling", "program": "dft", "known_error": "In our tests on 11 semiconductors with no atom heavier than tellurium, r²SCAN's split-off energies were typically 5% under the measured ones (in Carrier and Wei, arXiv:cond-mat/0403409), while its gaps are usually too narrow, and its spin splittings have had only one test against measurement (Sakano et al., arXiv:1205.3005)."}, "notes": ["The bands, and so the gap, were made self-consistent with spin–orbit coupling, with no atom moved.", "The crystal has an inversion, which with time reversal keeps every level twofold, so no band's spins are split.", "Coordinates of k are in the reciprocal axes of the conventional cell.", "The remaining notes are on the crystal's structure and ground state.", "r²SCAN+rVV10 puts Cu's and Ag's filled d levels too high, so such a compound's gap is typically 0.6 to 1.1 eV too narrow, and can close."], "values": {"r²SCAN_gap_without_the_coupling_eV": 2.57, "r²SCAN_gap_with_the_coupling_eV": 2.55, "valence_top_at": "near k = (0.23, 0.23, 0.17)", "conduction_bottom_at": "near k = (0.67, −0.33, 0.17)", "valence_spin_splitting_meV": 0, "valence_spin_splitting_coefficient_α_eV_Å": 0, "conduction_spin_splitting_meV": 0, "conduction_spin_splitting_coefficient_α_eV_Å": 0}, "structure": {"cell": {"a": 6.246, "c": 12.963}, "sites": [["Ag", "2c", "1/3", "2/3", 0.25], ["Lu", "2a", 0, 0, 0.25], ["P", "4f", "1/3", "2/3", 0.664], ["S", "12i", 0.0294, 0.348, 0.6197]], "relaxed_in": "r²SCAN+rVV10", "starting_structure": "a guess, made by putting other elements into another crystal's structure, and relaxing or resizing it with learned potentials"}, "ground_state": {"method": "r²SCAN+rVV10", "program": "dft", "energy_above_hull_meV_per_atom": 0, "magnetic_order": "none"}, "notes_on_the_results": {"notes": ["Without the coupling, neither edge is a threefold level that lies clear of the other bands, so no split-off energy is given."]}, "run_times": {"this_property": ["r²SCAN single point, 2 runs (20 atoms): 15 s (32 k-points) and 24 s (108 k-points) on 4 vCPUs (Intel Xeon).", "r²SCAN single point with band energies, 3 runs (20 atoms, 32 k-points): from 9 s (bands at 32 k-points) to 12 s (bands at 25 k-points) on 16 vCPUs, summing to 31 s.", "r²SCAN+SOC single point with band energies (20 atoms, 32 k-points, with a search for the band edges over many further k-points): 16 s on 16 vCPUs (AMD EPYC).", "Together these used 15 vCPU-minutes."]}}